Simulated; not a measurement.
{"formula": "CaZn2N2", "space_group": "P-3m1", "property": "the gap's shift by zero-point motion and by warming, and its slope", "method": {"name": "the gap with temperature, starting from the crystal as relaxed in r²SCAN", "program": "VASP 6.6.1; our DFT code; the learned potential PET-OMAD; the learned potential PET-MAD", "settings": {"functional": "r2SCAN"}, "run_in": "r²SCAN", "by_quantity": ["band gap: r²SCAN's gap plus its shift to 300 K, by r²SCAN's harmonic phonons, and in part a learned potential's expansion of a structure that it relaxed and DFT didn't", "slope of the gap with temperature, zero-point shift of the gap: r²SCAN's harmonic phonons, and in part a learned potential's expansion of a structure that it relaxed and DFT didn't"], "in_general": "Second-order perturbation theory (Allen, Heine and Cardona, non-adiabatic) shifts the ground state's band edges by PBEsol's or r²SCAN's harmonic phonons, corrected for long polar waves. Thermal expansion comes from a learned potential, which relaxes the crystal itself, and its effect from the ground state's method. Anharmonicity, spin–orbit coupling and excitons are omitted. PBE's zero-point shifts mostly lie within 25% of measured ones (Miglio and others, 2020), and slopes are usually too gentle. A run that names no functional takes r²SCAN where the tool allows that for the crystal, and otherwise PBEsol. In our tests on 15 crystals, r²SCAN's zero-point shifts were 40% over measured ones at the median. PBEsol's shifts are ABINIT's or Quantum ESPRESSO 7.5's, with our own pseudopotentials. r²SCAN's are VASP's, from displaced supercells. Our scripts join the sums and work out α, the expansion, supercells' force constants and, outside ABINIT, the longest waves."}, "caution": "Some of these results are doubtful; see the notes after them.", "values": {"zero-point_shift_of_the_gap_with_r²SCAN's_phonons_in_meV": -172, "shift_of_the_gap_at_300_K_from_the_static_crystal's_with_r²SCAN's_phonons_in_meV": -220, "change_of_the_gap_with_temperature_near_300_K_with_r²SCAN's_phonons_in_meV/K": -0.331, "change_of_the_gap_with_temperature_near_300_K_at_a_fixed_lattice_with_r²SCAN's_phonons_in_meV/K": -0.181, "zero-point_shift_of_the_gap_at_a_fixed_lattice_with_r²SCAN's_phonons_in_meV": -137, "shift_of_the_gap_at_300_K_at_a_fixed_lattice_with_r²SCAN's_phonons_in_meV": -158, "band_gap_at_300_K_with_r²SCAN's_phonons_in_eV": 0.91, "Fröhlich_coupling_α_of_the_more_strongly_coupled_carrier_with_r²SCAN's_phonons": 1.2}, "structure": {"cell": {"a": 3.44, "c": 5.977}, "sites": [["Ca", "1a", 0, 0, 0], ["Zn", "2d", "1/3", "2/3", 0.3617], ["N", "2d", "1/3", "2/3", 0.7387]], "relaxed_in": "r²SCAN", "starting_structure": "a calculated one from the Materials Project"}, "notes_on_the_results": {"notes": ["The gap with temperature, by the non-adiabatic theory of Allen, Heine and Cardona in VASP, with r²SCAN's electrons and harmonic phonons in the ground state's own cell. Between the ground state's band edges this calculation has a gap of 1.16 eV.", "At a fixed lattice, zero-point motion moves the valence edge (at Γ) by +76 meV and the conduction edge (at Γ) by −61, and so the gap by −137. At 300 K these are +82, −76 and −158 meV.", "For comparison, the long-range field of polar phonons alone would bind a hole by 73 meV (α = 1.2, with ⟨√m⟩² = 0.65 electron masses), and an electron by 36 meV (α = 0.56, with ⟨√m⟩² = 0.16 electron masses). That is Fröhlich's αħω, with ε∞ = 7.0, ε₀ = 22.0 and a mean polar phonon of 63 meV. The Born charges and ε∞ are by perturbation theory in our DFT code, with r²SCAN.", "The phonons' mean energy is 36 meV. The atoms' root mean square displacements along one axis at 0 and 300 K are, in pm: N 5.6 and 7.4; Ca 4.6 and 7.5; Zn 4.1 and 7.7.", "The thermal expansion is by the quasi-harmonic approximation to first order, in the learned potential PET-OMAD, on a structure that the potential relaxed and DFT didn't. Put on the ground state's own cell, it changes the volume by +0.81% at 0 K and +1.40% at 300 K, by which temperature it has changed a by +0.46% and c by +0.48%. In r²SCAN that moves the gap by −35 and −62 meV, with a slope of −0.151 meV/K near 300 K. A second learned potential, PET-MAD, gives its own expansion, likewise of a structure that it relaxed, by which the gap in r²SCAN moves by −39 and −72 meV, with a slope of −0.177 meV/K. Such potentials' expansions are typically 10 to 20% off measurement, and they often err on which axis expands more.", "In all, the gap lies −172 meV from the static crystal's at 0 K, and −220 meV at 300 K. Near 300 K it changes by −0.331 meV/K: −0.181 by vibrations and −0.151 by expansion. With r²SCAN's static gap of 1.13 eV, that leaves 0.91 eV at 300 K.", "The phonons were calculated in one supercell, of 90 atoms and with one wave vector for its electrons, and interpolated to a mesh of 32×32×20, with a correction for longer polar waves. Halving that mesh moves the shifts at 0 and 300 K by 13 and 7 meV, and the slope by 0.05 meV/K. The sum's broadening, of 20 meV, makes the polar phonons' part of the slope a tenth or two too steep."], "on_the_method": {"caveats": ["A second learned potential, PET-MAD, gives its own expansion, likewise of a structure that it relaxed, by which the gap in r²SCAN moves by −39 and −72 meV, with a slope of −0.177 meV/K. Such potentials' expansions are typically 10 to 20% off measurement, and they often err on which axis expands more."]}}, "run_times": {"this_calculation": ["Our DFT code, r²SCAN single point, 8 runs (5 atoms): from 4 s (450 k-points) to 6 s (847 k-points) on 4 vCPUs (AMD EPYC), summing to 36 s.", "Our DFT code, r²SCAN DFPT permittivity and Born charges with their ground state (5 atoms, 450 k-points, further k-points of its own for the field's response): 35 s on 4 vCPUs (Intel Xeon 6975P-C).", "The learned potential PET-OMAD, relaxation, and quasi-harmonic phonons in supercells (5-atom unit cell): 37 s on 4 vCPUs (Intel Xeon).", "Our DFT code, r²SCAN single point with band energies, 7 runs (5 atoms, 196 k-points, bands at 68 k-points): 4 to 5 s each on 4 vCPUs (AMD EPYC), summing to 33 s.", "The learned potential PET-MAD, relaxation, and quasi-harmonic phonons in supercells (5-atom unit cell): 48 s on 4 vCPUs (Intel Xeon)."]}}